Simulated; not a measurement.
{"formula": "BaYAgTeSe2", "space_group": "Cmcm", "property": "Seebeck coefficient against doping and temperature", "of": {"carriers": "electrons"}, "method": {"name": "Boltzmann equation at a constant relaxation time, on r²SCAN's bands with spin–orbit coupling and without rVV10", "program": "The DFT code and BoltzTraP2 26.3.1", "known_error": "In our only tests with gaps over 1 eV in r²SCAN, on three oxides and TiCoSb, whose gaps reach 2.2 eV, it fell short of all 14 measured coefficients, typically by a third. Our checks add no k-points between the lines that a note describes, so a value can occasionally be off by several times what they show, above all where many bands cross near an edge, as in a supercell."}, "notes": ["Each mass is that of one parabolic band with as many electrons and the same conductivity or Seebeck coefficient.", "The values without an axis are for grains of all orientations side by side.", "While one sign of carrier conducts, the coefficient depends on how the relaxation time changes with energy, and not on its length. The second set of values has scattering in proportion to the density of states, which in doped crystals missed measurements by more, nearly always falling short, and sometimes had the wrong sign.", "The highest power factor is sought among the dopings of 10¹⁷ to 10²¹ per cm³ that give the coefficient the carriers' own sign, and leave the Fermi level within 0.5 eV of the gap.", "Doping only moves the Fermi level in the static crystal's bands, which is crude at 10²¹ per cm³. Phonon drag and polarons are left out, and whether the crystal can be so doped or so heated isn't calculated.", "The remaining notes are on the crystal's structure and ground state.", "r²SCAN+rVV10 puts Cu's and Ag's filled d levels too high, so such a compound's gap is typically 0.6 to 1.1 eV too narrow, and can close.", "With spin–orbit coupling a gap in r²SCAN+rVV10 is usually too narrow, so it needn't be nearer the real one than the gap without."], "structure": {"cell": {"a": 4.293, "b": 14.589, "c": 11.178}, "sites": [["Ag", "4c", 0, 0.4723, 0.25], ["Ba", "4c", 0, 0.772, 0.25], ["Y", "4a", 0, 0, 0], ["Te", "4c", 0, 0.0909, 0.25], ["Se", "8f", 0, 0.3703, 0.0561]], "relaxed_in": "r²SCAN+rVV10", "starting_structure": "a calculated one from the Open Quantum Materials Database"}, "values": {"net_doping_per_cm3": [1e+18, 1e+19, 1e+20, 1e+21], "seebeck_coefficient_microvolt_per_K": {"300 K": [-485, -289, -114, -28], "600 K": [-571, -374, -185, -55], "900 K": [-618, -426, -233, -79]}, "seebeck_coefficient_with_scattering_by_density_of_states_microvolt_per_K": {"300 K": [-447, -252, -84, -17], "600 K": [-527, -330, -143, -28], "900 K": [-568, -376, -185, -39]}, "seebeck_coefficient_by_axis_microvolt_per_K": {"a": {"300 K": [-484, -288, -114, -31], "600 K": [-573, -375, -188, -61], "900 K": [-623, -430, -238, -86]}, "b": {"300 K": [-501, -304, -123, -10], "600 K": [-578, -380, -185, -27], "900 K": [-614, -417, -220, -46]}, "c": {"300 K": [-480, -284, -109, null], "600 K": [-563, -366, -177, null], "900 K": [-603, -416, -224, null]}}, "conductivity_over_relaxation_time_1e18_per_ohm_m_s": {"300 K": [0.038, 0.38, 3.8, 32], "600 K": [0.037, 0.37, 3.7, 31], "900 K": [0.036, 0.36, 3.5, 30]}, "conductivity_over_relaxation_time_by_axis_1e18_per_ohm_m_s": {"a": {"300 K": [0.075, 0.75, 7.4, 67], "600 K": [0.073, 0.73, 7.2, 67], "900 K": [0.072, 0.71, 7.1, 65]}, "b": {"300 K": [0.015, 0.16, 1.7, 11], "600 K": [0.017, 0.17, 1.7, 11], "900 K": [0.016, 0.16, 1.6, 10]}, "c": {"300 K": [0.024, 0.24, 2.3, null], "600 K": [0.022, 0.22, 2.1, null], "900 K": [0.021, 0.2, 2.0, null]}}, "undoped_seebeck_coefficient_microvolt_per_K": {"600 K": 98, "900 K": 16}, "undoped_seebeck_coefficient_with_scattering_by_density_of_states_microvolt_per_K": {"600 K": 259, "900 K": 83}, "undoped_seebeck_coefficient_by_axis_microvolt_per_K": {"a": {"600 K": 19, "900 K": -52}, "b": {"600 K": -595, "900 K": -515}, "c": {"600 K": 471, "900 K": 321}}, "undoped_conductivity_over_relaxation_time_1e18_per_ohm_m_s": {"600 K": 4.9e-05, "900 K": 0.004}, "undoped_conductivity_over_relaxation_time_by_axis_1e18_per_ohm_m_s": {"a": {"600 K": 9e-05, "900 K": 0.0073}, "b": {"600 K": 1.4e-05, "900 K": 0.0011}, "c": {"600 K": 4.4e-05, "900 K": 0.0035}}, "undoped_carriers_of_each_sign_per_cm3": {"600 K": 600000000000000.0, "900 K": 5.4e+16}, "fermi_level_above_the_conduction_band_bottom_eV": {"300 K": [-0.08, -0.02, 0.07, 0.36], "600 K": [-0.22, -0.1, 0.05, 0.35], "900 K": [-0.37, -0.19, 0.01, 0.34]}, "conductivity_mass_in_electron_masses": {"300 K": [0.74, 0.74, 0.74, 0.89], "600 K": [0.75, 0.76, 0.76, 0.91], "900 K": [0.78, 0.79, 0.8, 0.93]}, "seebeck_mass_in_electron_masses": {"300 K": [0.94, 0.93, 0.91, 0.92], "600 K": [0.92, 0.91, 0.91, 0.92], "900 K": [0.91, 0.91, 0.91, 0.92]}, "highest_power_factor_over_relaxation_time_1e10_W_per_m_K2_s": {"300 K": 5.0, "600 K": 13, "900 K": 23}, "doping_at_that_power_factor_per_cm3": {"300 K": 7e+19, "600 K": 2e+20, "900 K": 3e+20}, "seebeck_coefficient_at_that_power_factor_microvolt_per_K": {"300 K": -139, "600 K": -139, "900 K": -144}, "gap_of_these_bands_eV": 1.18}, "ground_state": {"method": "r²SCAN+rVV10", "program": "dft", "energy_above_hull_meV_per_atom": 68, "magnetic_order": "none"}, "notes_on_the_results": {"notes": ["The bands have a gap of 1.18 eV, against a gap of 1.31 eV without spin–orbit coupling.", "Within 0.3 eV of their bottom, the conduction bands have minima at the zone-boundary point k = (0, 1, 0) (one valley). Here k is in the reciprocal axes of the conventional cell. Valleys with a barrier of under 15 meV between them count as one. Where two bands cross, the interpolation can make the crossing look like a valley.", "The sums count the calculated bands' states within 1.2 eV of the band edges, with BoltzTraP2's limit on the Fermi function's argument (fd._FD_XMAX) set to 60. For the second set, our script finds the mean squared velocity at each energy in bins of 0.005 meV, on up to eight randomly shifted k-meshes.", "BoltzTraP2 interpolated the bands from 234 k-points that symmetry leaves distinct, and misses further points near the edges by about 1 meV. The crystal's lattice planes lie up to 11.2 Å apart, so each k-point near a band edge was put on a line of 12 across the zone, at right angles to those planes. As a check, the sums were repeated with lines of half as many, and with a Fourier series that is smoother from one line to the next, each time with other random shifts. That changes the given tables of Seebeck coefficients and conductivities by 3% or less, with a coefficient's size taken as at least 86 μV/K and at most 500. Any that it changes by over 5%, or doesn't give, is null, as is an axis's coefficient wherever its conductivity is. So is any mass or power factor that rests on one, or itself changes by over 10%, or whose best doping isn't settled.", "The undoped values hang on the gap, and the coefficient above all on the assumption that electrons and holes have the same relaxation time. At 600 and 900 K they hold only for a perfect crystal, since a real one's defects can outnumber so few carriers. At 300 K so few carriers cross the gap that they aren't given."]}, "run_times": {"this_property": ["r²SCAN single point, 2 runs (12 atoms): 10 s (24 k-points) and 21 s (120 k-points) on 4 vCPUs (AMD EPYC).", "r²SCAN single point with band energies, 2 runs (12 atoms, 24 k-points): 11 s (bands at 8 k-points) and 25 s (bands at 52 k-points) on 4 vCPUs (AMD EPYC).", "r²SCAN+SOC single point with band energies, 3 runs (12 atoms, 24 k-points): from 29 s (bands at 28 k-points) to 71 s (bands at 70 k-points) on 16 vCPUs (Intel Xeon), summing to 2.8 min.", "r²SCAN+SOC single point with band energies (12 atoms, 24 k-points, bands at 132 k-points): 2.2 min on 16 vCPUs (Intel Xeon).", "BoltzTraP2, band interpolation and Boltzmann transport, 3 runs (12 atoms, 7 bands): from 5 s to 6 s (both of those: 234 irreducible k-points) on 4 vCPUs (AMD EPYC), summing to 16 s.", "BoltzTraP2, band interpolation and search for valleys (12 atoms, 7 bands, 108 irreducible k-points): 3 s on 4 vCPUs (Intel Xeon).", "Together these used 85 vCPU-minutes."]}}